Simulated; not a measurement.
{"formula": "LiAgO", "space_group": "I4/mmm", "property": "band gap under pressure", "method": {"name": "r²SCAN, from cells of slightly less and more volume with the shape and atoms relaxed, at 0 K", "program": "dft", "known_error": "In our tests of r²SCAN on nine mostly stiff crystals without moments, the gap's dE/d ln V was on average 1.0 eV from the measured one and its dE/dP 7 meV per GPa, though a soft crystal's error per GPa can be many times that."}, "notes": ["The remaining notes are on the crystal's structure and ground state.", "r²SCAN puts Cu's and Ag's filled d levels too high, so such a compound's gap is typically 0.8 to 1.5 eV too narrow, and can close."], "values": {"gap_slope_with_pressure_meV_per_GPa": 22.1, "gap_slope_with_log_volume_eV": -1.59, "least_direct_gap_slope_with_log_volume_eV": -2.16, "hydrostatic_bulk_modulus_GPa": 71.6}, "structure": {"cell": {"a": 9.176, "c": 3.757}, "sites": [["Li", "8i", 0.3644, 0, 0], ["Ag", "8h", 0.3386, 0.3386, 0], ["O", "8j", 0.1778, 0.5, 0]], "relaxed_in": "r²SCAN", "starting_structure": "a calculated one from the Materials Project"}, "ground_state": {"method": "r²SCAN", "program": "dft", "energy_above_hull_meV_per_atom": 0, "band_gap_eV": 1.49, "magnetic_order": "none"}, "notes_on_the_results": {"notes": ["With 2% less and more volume (steps of 0.02 in ln V), and the shape and atoms relaxed, the pressure changes by +1.50 and −1.37 GPa, which is a bulk modulus of 71.6 GPa. Each 1% of volume changes a by 0.25% and c by 0.50%.", "The r²SCAN gap changes by +31 meV when squeezed and by −32 meV when stretched, so dE/d ln V is −1.59 eV and dE/dP is 22.1 meV per GPa.", "The least direct gap changes by +43 meV when squeezed and by −43 meV when stretched, so its dE/d ln V is −2.16 eV and its dE/dP is 30.1 meV per GPa."]}, "run_times": {"this_property": ["r²SCAN relaxation in a fixed cell, 3 runs (12 atoms, 320 k-points): from 10 s (1 step) to 26 s (4 steps) on 4 vCPUs (Intel Xeon), summing to 56 s.", "r²SCAN relaxation in a fixed cell, 2 runs (12 atoms, 320 k-points, 1 step): 6 to 18 s each on 16 vCPUs (Intel Xeon).", "r²SCAN single point with band energies, 3 runs (12 atoms, 81 k-points, bands at 34 k-points): 4 to 7 s each on 4 vCPUs, summing to 16 s.", "Together these used 11 vCPU-minutes."]}}